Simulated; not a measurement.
{"formula": "LaCu3Cr4O12", "space_group": "Im-3", "property": "magnetic ordering temperature, exchange couplings and magnons", "method": {"name": "r²SCAN linear response, with a classical Monte Carlo", "program": "The DFT code and UppASD 6.0.2", "known_error": "On insulators it came within a fifth of the measured ordering temperature for 10 of 16 in our first test, but within a quarter for only 3 of 11 in a second, where it gave 0.5 to 5 times the measured one."}, "notes": ["The spins are turned slightly, with all the electrons free to relax, and the energy is mapped on E = −Σ J e·e over pairs of unit vectors, so a positive J favours parallel spins.", "The magnons are from linear spin-wave theory without anisotropy.", "The response is on a k-mesh of 125 points, with 412 empty bands and a smearing of 0.05 eV.", "The response leaves out the U with which the crystal was relaxed.", "The Curie–Weiss temperature is much rougher than an ordering temperature, and can have the wrong sign where couplings compete.", "A coupling's neighbours are the number of such pairs that an atom of its first site has, on average.", "With the same couplings, quantum spins S would have mean-field and Curie–Weiss temperatures (S + 1)/S times as large as these classical ones.", "For Cr, Mn, Fe and Ni, r²SCAN's couplings are about 1.1 to 1.7 times too strong (judging by Alaei et al., arXiv:2504.15764). Classical spins order too low, which partly hides that in the temperature.", "The remaining notes are on the crystal's structure and ground state.", "In our tests on oxides, the gap in r²SCAN with a U missed measured ones by 0.5 eV on average, and was about as often too wide as too narrow.", "r²SCAN+U can choose the wrong magnetic order, or give one to a crystal that really has none."], "caution": "Some of these results are doubtful; see the notes after them.", "structure": {"cell": {"a": 7.32}, "sites": [["La", "2a", 0, 0, 0], ["Cu", "6b", 0, 0.5, 0.5], ["Cr", "8c", 0.25, 0.25, 0.25], ["O", "24g", 0, 0.174, 0.3099]], "relaxed_in": "r²SCAN+U (U = 3 eV on Cu and 1 eV on Cr)", "starting_structure": "a calculated one from the Open Quantum Materials Database"}, "values": {"neel_temperature_K": 333, "mean_field_temperature_K": 438, "curie_weiss_temperature_K": -473, "model_keeps_the_order": true, "magnon_bandwidth_meV": 97, "fastest_magnon_speed_km_per_s": 33, "mean_spins_with_what_they_induce_μB": {"Cr": 2.6}, "chief_couplings": [{"pair": "Cr–Cr", "distance_Å": 3.66, "neighbours": 6, "spins": "opposed", "J_meV": -18.2}, {"pair": "Cr–Cr", "distance_Å": 5.18, "neighbours": 6, "spins": "parallel", "J_meV": -2.0}, {"pair": "Cr–Cr", "distance_Å": 5.18, "neighbours": 6, "spins": "parallel", "J_meV": -0.6}, {"pair": "Cr–Cr", "distance_Å": 6.34, "neighbours": 6, "spins": "opposed", "J_meV": -1.8}, {"pair": "Cr–Cr", "distance_Å": 6.34, "neighbours": 2, "spins": "opposed", "J_meV": -0.3}, {"pair": "Cr–Cr", "distance_Å": 7.32, "neighbours": 6, "spins": "parallel", "J_meV": 1.7}]}, "measured": ["Measured: Néel temperature 220 K (quadruple perovskite, coincides with Cu-Cr charge transfer)."], "ground_state": {"method": "r²SCAN+U", "program": "dft", "energy_above_hull_meV_per_atom": 19, "magnetic_order": "antiferromagnetic"}, "notes_on_the_results": {"notes": ["In this calculation it is an insulator. That is judged on a k-mesh, between whose points so narrow a gap may close.", "All of one atom's couplings add up to: Cr +113 meV. In such a sum each counts as positive where it favours this order. The model fades them out between 7 and 14 Å, and each sum is of the faded ones, though the chief couplings are given whole. In the model, parallel spins lie 118 meV per spin above this order, with the structure held.", "In the model this order is stable against every small turn, so no spiral, canting or other order lies lower."]}, "run_times": {"this_property": ["r²SCAN single point (40 atoms, 54 k-points, spin-polarised, light settings): 16 s on 16 vCPUs (AMD EPYC).", "r²SCAN single point with exchange couplings (40 atoms, 5×5×5 k-mesh, spin-polarised): 27 min on 16 vCPUs (AMD EPYC).", "UppASD, classical Heisenberg Monte Carlo temperature scan with the model's ground state and spin waves (8 spins and 1,000 couplings per cell, supercells of some thousands of spins): 22 s on 16 vCPUs (AMD EPYC).", "Together these used 7.4 vCPU-hours."]}}